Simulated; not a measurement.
{"formula": "Ba2CdNpS5", "space_group": "Cmc2_1", "property": "effective masses", "method": {"name": "r²SCAN+rVV10 without spin–orbit coupling or phonons, as the bare bands' conductivity masses, averaged over each edge's carriers at 300 K", "program": "The DFT code and BoltzTraP2 26.3.1"}, "notes": ["A carrier's mass is the harmonic mean over directions.", "The distance to the next band is the least at one k-point, among the states within 0.1 eV of the edge.", "A density-of-states mass is that of one band with both spins which would hold as many carriers.", "The moments are held in their order, which a real crystal may have lost at 300 K. Another order, even of nearly the same energy, can halve or double a heavy mass.", "In reality an actinide's 5f bands are much changed by spin–orbit coupling and by correlation, which are left out, so the figures for any edge that is made of them are only a rough guide.", "Coordinates of k are in the reciprocal axes of the conventional cell.", "The remaining notes are on the crystal's structure and ground state.", "A partly filled 5f shell has several states in r²SCAN, and a calculation can end in one that is up to 0.1 eV per atom above the lowest, with another gap and another ranking of the magnetic orders.", "The ground state's moments on neptunium are the spins alone, without the orbital moments that spin–orbit coupling brings. The real moments on neptunium, and their order, may be quite different, or they may vanish.", "r²SCAN puts the filled 5f levels of neptunium too high and the empty ones too low, so the real gap may be much wider than r²SCAN's.", "With spin–orbit coupling a gap in r²SCAN+rVV10 is usually too narrow, so it needn't be nearer the real one than the gap without.", "r²SCAN+rVV10 can choose the wrong magnetic order, or give one to a crystal that really has none."], "caution": "Some of these results are doubtful; see the notes after them.", "structure": {"cell": {"a": 4.178, "b": 17.809, "c": 12.864}, "sites": [["Ba", "4a", 0, 0.109, 0], ["Ba", "4a", 0, 0.1285, 0.376], ["Cd", "4a", 0, 0.457, 0.2366], ["Np", "4a", 0, 0.2076, 0.6721], ["S", "4a", 0, 0.0579, 0.6299], ["S", "4a", 0, 0.2862, 0.035], ["S", "4a", 0, 0.3076, 0.3117], ["S", "4a", 0, 0.3549, 0.6844], ["S", "4a", 0, 0.4955, 0.9144]], "relaxed_in": "r²SCAN+rVV10", "starting_structure": "a calculated one from the Alexandria database"}, "values": {"electron_mass_mₑ": 12, "electron_masses_by_direction_mₑ": {"along a": 5.7, "along c": 22, "along b": 40}, "electron_density_of_states_mass_mₑ": 7.9, "effective_density_of_conduction_states_at_300_K_per_cm3": 5.5e+20, "conduction_bottom_at": "zone-boundary point k = (0.5, 0.5, 0)", "distance_to_the_next_conduction_band_of_its_spin_eV": 0.0, "distance_to_the_conduction_bottom_of_the_other_spin_eV": 0.79, "hole_mass_mₑ": 3.1, "hole_masses_by_direction_mₑ": {"along a": 1.6, "along b": 5.4, "along c": 5.4}, "hole_density_of_states_mass_mₑ": 2.6, "effective_density_of_valence_states_at_300_K_per_cm3": 1.1e+20, "valence_top_at": "zone-boundary point k = (0.5, 0.5, 0)", "distance_to_the_next_valence_band_of_its_spin_eV": 0.0, "distance_to_the_valence_top_of_the_other_spin_eV": 0.34}, "ground_state": {"method": "r²SCAN+rVV10", "program": "dft", "energy_above_hull_meV_per_atom": 0, "magnetic_order": "ferromagnetic", "kind_of_order_is_decided_in_this_method": false}, "notes_on_the_results": {"notes": ["HSE06 puts the valence top at Γ, so the holes' masses may differ from these.", "The gap of these bands, 1.09 eV, is well under HSE06's, 2.25, so their edges may be other states than the real ones, or have other shapes.", "The remaining notes are on the crystal's structure and ground state.", "The magnetic order is undecided, since the lowest states are too close to rank with confidence.", "The gap depends on the order: in r²SCAN+rVV10 and on the same k-points, another state, with opposed spins and no net moment, has a gap that is 0.08 eV wider."], "on_the_method": {"known_error": "We have no test on magnets or on bands as narrow as its electrons' and holes', whose masses depend strongly on the functional, and whose real carriers often hop as small polarons."}}, "run_times": {"this_property": ["r²SCAN+rVV10 single point with band energies, 6 runs (18 atoms, 160 k-points, spin-polarised): from 4.3 min (bands at 28 k-points) to 18 min (bands at 320 k-points) on 16 vCPUs, summing to 51 min.", "BoltzTraP2, band interpolation and Boltzmann transport (18 atoms, 14 bands, 243 irreducible k-points): 4 s on 4 vCPUs (AMD EPYC).", "Together these used 14 vCPU-hours."]}}